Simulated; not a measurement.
{"material": "amorphous SiO₂/largely crystalline HfO₂ with an oxide layer of 50% Mg and 50% Sr, at 10.9×10¹⁴ cations/cm²", "family": "thinner and thicker dipole layers between amorphous silica and largely crystalline hafnia", "design": {"dopant": "Mg", "codopant": "Sr", "share": 50, "cations": 12}, "added_cations_1e14_per_cm2": {"Mg": 5.44, "Sr": 5.44}, "method": "Learned potentials made this structure. NEP89 quenched the two films, and PET-MAD relaxed them, and then, with every mass set to 25 u, melted the middle of the stack at 5000 K, held it at 3200 K for 4.5 ps, cooled it to 1400 K in 9 ps and then to 100 K, and relaxed it. r²SCAN at 500 eV (PAW, Γ point, dipole correction) then relaxed it for up to 12 steps, towards 0.12 eV/Å. Atoms tagged 0 stayed where the potentials put them, and those tagged 2 moved as one body. The undoped stacks' and crystalline oxides' values were calculated beforehand in the DFT code, with the same PAW files. A threshold shift is the vacuum step of a blank, which is the same stack with a layer of HfO₂, less this stack's. The blank's layer has as many cations as this one. What HSE06 adds to the blank is taken from a blank with eight. No cell was tested for whether bonds still join the silica to the hafnia.", "check_against_measurements": "At this dose the method failed its check. With La, Al and Y, mean shifts from the blank were 0.37 V off, where predicting no shift gives 0.29, though the three came out in the measured order. From the stack with no layer, which wasn't the check's zero, they were 0.20 V off. The measured values were interpolated or scaled from other doses, and the other elements and quantities are unchecked at this one. Measured with Mg alone, in other stacks: −0.2 V (Ritzenthaler et al., ICICDT 2015) and −0.5 V (Sato et al., VLSI Symposium 2008), both at unknown doses. Measured with Sr alone, in other stacks: the most negative of five caps of unknown dose (Kirsch et al., Applied Physics Letters, 2008), whose shifts were 0.25 to 0.6 V in size (Sivasubramani et al., VLSI Symposium 2007).", "limits": "There is no silicon channel, gate metal or fixed charge, and the layer was put at the interface by hand. The potentials have no explicit long-range electrostatics. PET-MAD's energies favour large dipoles more than r²SCAN's do, so it probably exaggerates differences between layers. The slab's free faces can set its gap. The melt's height is fixed by an assumed volume for each oxide, which the added thickness mostly repeats.", "note": "This is one small glass. Its step scatters from glass to glass by 0.6 to 1.2 V, depending on the layer, so only the mean of many is a prediction. A state's shares are as the DFT code divides it among the atoms, and another division would give other shares.", "zero_of_the_shifts": "The blank only adds HfO₂ to HfO₂, which should shift nothing, yet its vacuum step lies 0.41 ± 0.05 V from that of the stack with no layer, for an unknown cause. So the zero of these shifts is unsure by about that much, and those from the blank were mostly more negative than the measured ones.", "threshold_shift_of_all_cells_V": {"mean": -1.234, "standard_error": 0.091, "cells": 128, "mean_from_the_stack_with_no_layer": -0.824}, "r2SCAN": {"vacuum_step_hafnia_less_silica_eV": -1.976, "slab_gap_eV": 3.837, "highest_filled_state_shares": {"O": 0.95, "Si": 0.03, "Hf": 0.02, "Sr": 0.0, "Mg": 0.01}, "lowest_empty_state_shares": {"O": 0.55, "Si": 0.03, "Hf": 0.1, "Sr": 0.21, "Mg": 0.1}, "threshold_shift_V": -0.346, "largest_force_left_eV_per_angstrom": 0.035, "dopants": {"Mg": {"effective_coordination_number": 4.4, "oxygen_bond_angstrom": 2.028, "share_of_its_oxygens_on_Si": 0.67, "share_of_its_oxygens_on_Hf": 0.38}, "Sr": {"effective_coordination_number": 5.15, "oxygen_bond_angstrom": 2.524, "share_of_its_oxygens_on_Si": 0.69, "share_of_its_oxygens_on_Hf": 0.5}}, "Si_O_Si_bridges": 38, "oxygens_on_one_Si": 20, "O_O_bonds": 0}, "structure_from_the_learned_potentials": {"cell_angstrom": [10.5, 10.5, 30.0], "elements": "O O O O O Si Si O Si Si Si Si O O O O O O Si O O O Si O Si Si O Si Si O O O O O O Si O O O O Si O O O O Si Si Si O O O Si Si Si O O O O O O O Si O O O Si O O Si Si O O Hf Hf O Hf Hf O Hf O O O O O Hf O O O O Hf O O Hf Hf Hf Hf Hf O Hf O O Hf Hf O O O O O O O O Hf O O Hf O Hf O O O O O Hf O O Hf O O O O O Hf O O O O Hf O Hf O O O Hf O Sr O O O O O Sr O Sr Sr Mg O Mg Mg Mg O O O Mg Sr Mg Sr O O", "tags": "111000101010110100111100010011000101110011101011010100111101110001110000212121122211121111122121111122212111222222222221211111122122211121121222111111111111111111111111", "positions_angstrom": [[7.326, 0.469, 10.091], [1.073, 7.973, 9.645], [9.57, 4.706, 12.2], [3.056, 2.138, 5.445], [9.836, 2.84, 7.738], [6.588, 8.017, 8.695], [7.72, 5.398, 15.516], [6.633, 6.939, 7.491], [2.69, 8.22, 9.473], [5.746, 5.693, 7.003], [6.1, 3.594, 11.341], [9.728, 3.36, 6.184], [9.75, 10.035, 10.633], [3.402, 1.582, 13.289], [7.892, 8.933, 8.54], [2.023, 0.213, 11.348], [4.562, 0.267, 6.612], [6.863, 2.815, 7.678], [8.432, 5.684, 11.453], [10.472, 1.256, 12.584], [6.67, 2.16, 12.107], [6.466, 7.389, 10.123], [1.737, 2.535, 6.279], [1.404, 1.349, 7.355], [3.181, 6.99, 6.858], [0.379, 6.543, 9.971], [0.522, 5.616, 8.687], [4.098, 9.515, 7.479], [0.399, 9.243, 17.002], [3.414, 9.482, 13.184], [2.936, 9.624, 8.631], [5.341, 8.984, 8.368], [10.031, 4.957, 6.309], [0.824, 7.922, 16.103], [1.696, 6.51, 6.457], [0.427, 0.656, 11.156], [3.352, 8.104, 10.949], [2.705, 6.932, 13.396], [3.284, 7.019, 8.493], [5.412, 4.876, 8.364], [3.398, 0.347, 12.255], [0.472, 1.695, 9.884], [7.373, 4.526, 10.982], [1.871, 3.975, 7.047], [7.324, 4.477, 14.246], [6.883, 3.196, 6.083], [0.504, 5.438, 12.674], [4.93, 4.943, 16.28], [3.531, 8.483, 6.356], [1.511, 4.369, 13.356], [0.426, 2.668, 5.323], [3.599, 7.962, 12.574], [5.512, 3.273, 8.478], [0.095, 1.511, 8.31], [9.291, 6.543, 10.362], [7.742, 6.736, 12.463], [1.158, 5.932, 11.262], [10.497, 6.546, 13.721], [6.562, 4.777, 5.954], [4.828, 0.373, 11.382], [7.079, 9.968, 12.494], [8.602, 10.148, 9.387], [9.449, 0.382, 8.213], [4.343, 6.039, 6.278], [8.344, 2.953, 5.476], [6.466, 0.564, 11.484], [5.45, 2.918, 10.038], [5.093, 4.35, 12.341], [0.892, 5.282, 7.149], [4.426, 1.811, 6.236], [4.299, 2.592, 7.659], [5.72, 2.302, 5.388], [7.368, 1.76, 24.247], [0.421, 2.299, 20.569], [2.115, 0.616, 24.666], [0.22, 8.856, 20.462], [3.867, 1.766, 24.246], [0.08, 8.597, 18.468], [10.275, 3.782, 17.352], [2.112, 5.87, 24.674], [0.364, 3.02, 22.668], [9.115, 8.31, 24.616], [5.68, 4.235, 21.076], [9.821, 2.343, 15.81], [4.248, 2.659, 20.501], [5.62, 0.616, 24.67], [8.702, 2.841, 18.208], [5.74, 9.377, 21.052], [2.433, 1.687, 20.698], [7.24, 7.467, 20.678], [4.349, 6.008, 17.372], [0.362, 5.545, 22.86], [3.863, 7.02, 24.244], [2.425, 0.284, 19.101], [9.116, 9.677, 23.138], [7.288, 0.075, 20.236], [7.542, 3.238, 20.326], [3.524, 9.05, 18.803], [8.452, 1.233, 16.958], [9.326, 4.216, 20.969], [9.113, 5.868, 24.677], [0.364, 1.763, 24.247], [5.616, 9.681, 23.141], [6.031, 1.647, 20.694], [5.615, 5.872, 24.674], [2.193, 9.576, 20.992], [7.361, 5.757, 19.527], [1.631, 4.222, 21.044], [7.367, 0.295, 22.849], [5.614, 3.058, 24.621], [9.116, 3.054, 24.63], [2.114, 9.684, 23.138], [2.112, 8.311, 24.61], [0.364, 8.271, 22.657], [7.366, 7.017, 24.246], [0.364, 0.298, 22.852], [9.114, 4.427, 23.155], [7.374, 3.018, 22.668], [5.611, 8.312, 24.616], [0.458, 0.372, 19.708], [3.866, 8.272, 22.658], [5.188, 6.858, 20.36], [0.357, 5.63, 20.428], [9.433, 7.136, 20.595], [1.699, 10.244, 17.112], [5.411, 5.235, 19.133], [1.02, 2.795, 18.644], [7.37, 8.267, 22.66], [3.864, 5.544, 22.861], [6.161, 3.388, 18.805], [3.868, 0.298, 22.854], [5.615, 4.432, 23.152], [2.117, 3.057, 24.622], [8.772, 1.665, 20.583], [7.084, 0.644, 18.333], [3.878, 1.598, 18.57], [0.363, 7.019, 24.244], [3.678, 4.228, 19.372], [3.601, 8.075, 20.546], [9.114, 0.611, 24.668], [8.973, 9.623, 21.096], [7.367, 5.544, 22.86], [2.112, 4.43, 23.15], [3.867, 3.02, 22.664], [8.731, 7.084, 17.878], [9.236, 5.222, 16.105], [4.41, 3.404, 16.53], [4.634, 5.287, 14.744], [1.497, 4.305, 16.318], [6.557, 5.013, 16.651], [1.443, 2.224, 14.539], [1.8, 7.125, 20.397], [8.996, 8.407, 13.979], [8.779, 2.676, 13.501], [5.64, 1.955, 17.612], [7.499, 6.972, 15.232], [2.755, 3.53, 17.803], [3.356, 5.126, 13.207], [6.131, 5.972, 13.485], [9.524, 9.934, 16.419], [5.128, 7.51, 12.838], [10.467, 5.431, 18.524], [0.662, 5.993, 15.471], [5.357, 2.614, 14.309], [6.55, 8.19, 11.777], [3.296, 8.166, 16.479], [6.895, 1.659, 15.878], [7.45, 8.652, 19.209]]}, "structure_after_r2SCAN": {"cell_angstrom": [10.5, 10.5, 30.0], "elements": "O O O O O Si Si O Si Si Si Si O O O O O O Si O O O Si O Si Si O Si Si O O O O O O Si O O O O Si O O O O Si Si Si O O O Si Si Si O O O O O O O Si O O O Si O O Si Si O O Hf Hf O Hf Hf O Hf O O O O O Hf O O O O Hf O O Hf Hf Hf Hf Hf O Hf O O Hf Hf O O O O O O O O Hf O O Hf O Hf O O O O O Hf O O Hf O O O O O Hf O O O O Hf O Hf O O O Hf O Sr O O O O O Sr O Sr Sr Mg O Mg Mg Mg O O O Mg Sr Mg Sr O O", "tags": "111000101010110100111100010011000101110011101011010100111101110001110000212121122211121111122121111122212111222222222221211111122122211121121222111111111111111111111111", "positions_angstrom": [[7.336, 0.47, 10.055], [1.105, 7.921, 9.739], [9.552, 4.49, 12.129], [3.056, 2.138, 5.445], [9.836, 2.84, 7.738], [6.588, 8.017, 8.695], [7.609, 4.967, 15.426], [6.633, 6.939, 7.491], [2.708, 8.208, 9.486], [5.746, 5.693, 7.003], [6.079, 3.514, 11.314], [9.728, 3.36, 6.184], [9.755, 9.978, 10.588], [3.353, 1.47, 13.167], [7.892, 8.933, 8.54], [2.026, 0.045, 11.245], [4.562, 0.267, 6.612], [6.863, 2.815, 7.678], [8.436, 5.537, 11.442], [10.542, 1.126, 12.542], [6.612, 2.067, 12.056], [6.482, 7.378, 10.118], [1.737, 2.535, 6.279], [1.404, 1.349, 7.355], [3.181, 6.99, 6.858], [0.4, 6.482, 10.011], [0.522, 5.616, 8.687], [4.098, 9.515, 7.479], [0.144, 8.743, 16.993], [3.425, 9.387, 13.134], [2.936, 9.624, 8.631], [5.341, 8.984, 8.368], [10.031, 4.957, 6.309], [0.612, 7.45, 16.094], [1.696, 6.51, 6.457], [0.454, 0.556, 11.096], [3.431, 8.03, 10.929], [2.734, 6.819, 13.357], [3.284, 7.019, 8.493], [5.412, 4.876, 8.364], [3.387, 0.219, 12.161], [0.491, 1.658, 9.88], [7.353, 4.429, 10.914], [1.871, 3.975, 7.047], [7.238, 4.153, 14.088], [6.883, 3.196, 6.083], [0.485, 5.19, 12.631], [4.805, 4.565, 16.243], [3.531, 8.483, 6.356], [1.515, 4.142, 13.304], [0.426, 2.668, 5.323], [3.639, 7.859, 12.557], [5.512, 3.273, 8.478], [0.095, 1.511, 8.31], [9.315, 6.462, 10.42], [7.735, 6.557, 12.479], [1.162, 5.774, 11.266], [10.472, 6.222, 13.744], [6.562, 4.777, 5.954], [4.812, 0.262, 11.293], [7.066, 9.909, 12.44], [8.605, 10.134, 9.37], [9.449, 0.382, 8.213], [4.343, 6.039, 6.278], [8.344, 2.953, 5.476], [6.438, 0.481, 11.418], [5.41, 2.864, 10.014], [5.066, 4.278, 12.293], [0.892, 5.282, 7.149], [4.426, 1.811, 6.236], [4.299, 2.592, 7.659], [5.72, 2.302, 5.388], [7.045, 1.21, 24.2], [0.109, 1.775, 20.514], [1.792, 0.066, 24.62], [-0.091, 8.334, 20.422], [3.545, 1.216, 24.2], [-0.223, 8.077, 18.433], [10.072, 3.235, 17.295], [1.79, 5.32, 24.628], [0.042, 2.47, 22.621], [8.792, 7.759, 24.569], [5.349, 3.688, 21.038], [9.642, 1.84, 15.74], [3.92, 2.148, 20.459], [5.297, 0.066, 24.623], [8.482, 2.323, 18.132], [5.441, 8.861, 21.003], [2.129, 1.163, 20.662], [6.957, 6.974, 20.638], [4.258, 5.605, 17.374], [0.04, 4.995, 22.813], [3.54, 6.47, 24.198], [2.131, -0.205, 19.057], [8.793, 9.127, 23.091], [6.969, -0.444, 20.134], [7.242, 2.729, 20.268], [3.248, 8.574, 18.775], [8.208, 0.758, 16.863], [9.046, 3.663, 20.914], [8.79, 5.318, 24.631], [0.042, 1.212, 24.201], [5.294, 9.131, 23.095], [5.7, 1.129, 20.574], [5.292, 5.322, 24.627], [1.882, 9.053, 20.952], [7.068, 5.234, 19.55], [1.336, 3.684, 21.0], [7.045, -0.256, 22.803], [5.292, 2.508, 24.575], [8.793, 2.504, 24.583], [1.792, 9.133, 23.091], [1.789, 7.761, 24.564], [0.042, 7.721, 22.611], [7.043, 6.467, 24.2], [0.042, -0.252, 22.805], [8.792, 3.877, 23.108], [7.052, 2.467, 22.622], [5.289, 7.762, 24.57], [0.153, -0.153, 19.681], [3.543, 7.722, 22.612], [4.884, 6.357, 20.373], [0.07, 5.107, 20.381], [9.142, 6.604, 20.527], [1.422, 9.757, 17.114], [5.109, 4.748, 19.16], [0.785, 2.232, 18.588], [7.047, 7.716, 22.613], [3.541, 4.994, 22.815], [5.927, 2.943, 18.72], [3.546, -0.252, 22.807], [5.292, 3.882, 23.105], [1.794, 2.507, 24.575], [8.433, 1.127, 20.5], [6.822, 0.143, 18.229], [3.572, 1.133, 18.47], [0.041, 6.469, 24.197], [3.39, 3.716, 19.313], [3.295, 7.572, 20.502], [8.791, 0.061, 24.621], [8.625, 9.056, 21.037], [7.044, 4.994, 22.814], [1.79, 3.88, 23.104], [3.544, 2.47, 22.618], [8.436, 6.524, 17.864], [9.108, 4.721, 16.017], [4.224, 3.04, 16.444], [4.53, 5.031, 14.732], [1.307, 3.802, 16.29], [6.446, 4.528, 16.525], [1.411, 1.976, 14.464], [1.5, 6.608, 20.35], [9.001, 8.037, 14.112], [8.732, 2.363, 13.402], [5.398, 1.51, 17.548], [7.417, 6.557, 15.233], [2.556, 2.975, 17.729], [3.322, 4.98, 13.124], [6.086, 5.795, 13.475], [9.286, 9.432, 16.369], [5.164, 7.415, 12.874], [10.2, 4.884, 18.483], [0.477, 5.51, 15.494], [5.294, 2.386, 14.229], [6.595, 8.084, 11.807], [3.118, 7.729, 16.426], [6.666, 1.234, 15.807], [7.117, 8.118, 19.126]]}, "run_times": ["melt and quench of 2 cells with the learned potential PET-MAD, 64 runs (168 atoms): 3,238 to 5,884 s each on 4 vCPUs (AMD EPYC, Intel Xeon).", "r²SCAN relaxation, 128 runs (168 atoms): 125 to 979 s each on 16 vCPUs (AMD EPYC, Intel Xeon).", "HSE06 single point, 4 runs (168 atoms): 448 to 914 s each on 16 vCPUs (AMD EPYC, Intel Xeon)."]}